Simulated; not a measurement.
{"formula": "CaCrC", "space_group": "P4/nmm", "property": "magnetocrystalline anisotropy and orbital moments", "method": {"name": "r²SCAN with spin–orbit coupling, in the projected form, by second variation, summed by tetrahedra", "program": "dft", "known_error": "On 20 ferromagnetic metals in our tests, given their measured structures and orders, it had the measured easy direction for 16 and the anisotropy constant within a factor of two for 10, but another order can reverse its sign. r²SCAN has no unique form for spins that can tilt. On 60 random magnets with small cells, in the DFT code but with smearing, older PAW data and coarser k-meshes, the spin–orbit part in its multicollinear form, which we trust less, differed from the projected form's by a median of 21%, and had the other sign for 6. In the projected form, second variation came within 10% of self-consistent runs for 56 of the 58 of those that had both."}, "notes": ["In the calculated order, spins are opposed in all of the Cr–Cr pairs at 2.37 Å and in none at 3.35 Å. The real crystal's pattern can be another.", "The anisotropy is for 0 K, and includes the dipolar energy. We haven't tested the orbital moments against measurements.", "The remaining notes are on the crystal's structure and ground state.", "r²SCAN puts the magnetic metals Cr, Fe and Co too low in energy beside many of their compounds, so one that has been made can seem unstable, most of all where that element is among its competing phases.", "r²SCAN+rVV10 can give a metal moments that are too large, or that the real one lacks, and can choose the wrong order."], "structure": {"origin_choice": 2, "cell": {"a": 3.35, "c": 8.635}, "sites": [["Ca", "2c", 0.25, 0.25, 0.2967], ["Cr", "2a", 0.75, 0.25, 0], ["C", "2c", 0.25, 0.25, 0.8607]], "relaxed_in": "r²SCAN+rVV10", "starting_structure": "a calculated one from the Alexandria database"}, "values": {"anisotropy_constant_MJ_per_m3": 0.11, "anisotropy_energy_meV_per_magnetic_atom": 0.034, "easy_axis": "c", "direction_is_clear_of_the_k_point_error": true, "orbital_moments_μB": {"spins along c": {"Cr": -0.007}, "spins along a": {"Cr": -0.01}}}, "ground_state": {"method": "r²SCAN+rVV10", "program": "dft", "energy_above_hull_meV_per_atom": 125, "magnetic_order": "antiferromagnetic"}, "notes_on_the_results": {"notes": ["Spin–orbit coupling is added to the collinear state by second variation. In r²SCAN the spin moments within atomic spheres are Cr ±1.00 μB.", "The easy axis is c. Spins at right angles to it, along a, cost 0.0342 meV per magnetic atom more, so K = 0.113 MJ/m³, to within about 0.004 from the k-points and how they are summed.", "In meV per magnetic atom, the energy along a less that along c is made of +0.0229 from spin–orbit coupling in second variation with smearing, +0.0018 from removing the smearing and +0.0094 from the dipolar fields between the atoms (without a sample's shape). Half the change in each element's spin–orbit energy is Ca −0.0008, Cr +0.0242, C +0.0003. That splits what two elements cause together equally between them, and would add up to the first part if second order were exact.", "Orbital moments are means over a site's atoms, projected on orthogonalised (Löwdin) atomic orbitals, in second variation, and positive where parallel to the atom's spin.", "The dipolar part is summed over the spin density of the run without spin–orbit coupling. It leaves out each atom's field on itself, taking an atom to be all the points that lie nearest to it. With touching spheres as the atoms, it would be +0.0114 meV per magnetic atom, in place of +0.0094.", "In its projected form, r²SCAN sees the spin density only along the direction that is being tested, so a tilt of the spins away from that direction has no exchange field.", "The finest k-mesh has 2,904 points. The directions' energies are summed on it by tetrahedra, which have no smearing but converge more slowly with the k-mesh. The density, the spin and orbital moments and the elements' shares have a Gaussian smearing of 0.1 eV. The PAW data and the cutoff, of 528 eV, are the defaults of the DFT code."]}, "run_times": {"this_property": ["r²SCAN single point (12 atoms, 363 k-points, spin-polarised): 33 s on 4 vCPUs (Intel Xeon).", "NumPy and SciPy, dipolar sum over the spin density: 6 s on 4 vCPUs (Intel Xeon).", "r²SCAN single point with force-theorem magnetic anisotropy, continued from the converged state (12 atoms, 363 k-points, 2,904-point k-mesh for the non-self-consistent bands, spin-polarised): 10 min on 4 vCPUs (Intel Xeon).", "Together these used 43 vCPU-minutes."]}}